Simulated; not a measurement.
{"formula": "Ba2Rh3Ir2B4", "space_group": "Fmmm", "property": "relaxed structure and formation energy", "method": {"name": "r²SCAN", "program": "dft", "known_error": "On alloys and other crystals with few anions or none in our tests, it missed measured formation enthalpies by 0.05 eV per atom and volumes by 1.5% on average. Its competing phases and elements may have used any of our builds. Put on one zero, their energies agreed within 0.13 meV per atom in nine of ten, but about one magnetic run in fifty ended in another state."}, "notes": ["A learned potential took the relaxation's first steps, and DFT finished it. No distortion of lower symmetry was looked for, except any that an order of spins or orbitals brings, so the crystal may be unstable against one.", "The values with spin–orbit coupling rest on a further run, with no atom moved. All the others leave it out.", "The hull is built from a list of measured and predicted phases of these elements, in the same method. Most of those were relaxed by a learned potential and then loosely by DFT, which in a few left the potential's cell as it was.", "In our tests the cohesive energies of 22 transition metals missed by 0.4 eV per atom on average, and a compound carries its elements' errors in proportion.", "The states at the Fermi level are averaged over about 0.1 eV.", "A label such as Rh1 counts that element's sites, in the structure's order.", "Our list of phases has no other structure of this formula, so none was compared."], "structure": {"cell": {"a": 5.599, "b": 10.525, "c": 11.311}, "sites": [["Ba", "8i", 0, 0, 0.357], ["Rh", "4a", 0, 0, 0], ["Rh", "8e", 0.25, 0.25, 0], ["Ir", "8f", 0.25, 0.25, 0.25], ["B", "16m", 0, 0.1677, 0.1283]], "relaxed_in": "r²SCAN", "before_relaxation": {"source": "a calculated one, made by putting other elements into a structure from the Materials Project or the Crystallography Open Database and relaxing it with the learned potential PET-OMat", "space_group": "Fmmm", "cell": {"a": 5.652, "b": 10.713, "c": 11.335}, "sites": [["Ba", "8i", 0, 0, 0.3532], ["Rh", "4a", 0, 0, 0], ["Rh", "8e", 0.25, 0.25, 0], ["Ir", "8f", 0.25, 0.25, 0.25], ["B", "16m", 0, 0.172, 0.1258]]}}, "values": {"formation_energy_eV_per_atom": -0.555, "energy_above_hull_meV_per_atom": 7, "cohesive_energy_eV_per_atom": 5.96, "band_gap_eV": 0.0, "states_at_fermi_level_per_eV_per_atom": 0.41, "unenhanced_sommerfeld_coefficient_mJ_per_K2_per_mol_of_atoms": 0.96, "density_g_per_cm3": 10.07, "volume_Å3_per_atom": 15.15, "magnetic_order": "none", "formation_energy_with_spin_orbit_eV_per_atom": -0.547, "band_gap_with_spin_orbit_eV": 0.0, "states_at_fermi_level_with_spin_orbit_per_eV_per_atom": 0.41, "dimensions_of_bonding": 3, "is_polar": false, "nearest_neighbours_Å": {"Ir–B": 2.15, "Rh–B": 2.19, "Ba–B": 3.13}, "neighbours": {"Ba": "8 B (2 at 3.13, 4 at 3.31 and 2 at 3.50 Å), 4 Ir at 3.22 Å, 6 Rh (2 at 3.23 and 4 at 3.39 Å) and 3 Ba (1 at 3.24 and 2 at 3.70 Å)", "Rh1": "4 B at 2.29 Å, 4 Rh at 2.98 Å and 4 Ba at 3.23 Å", "Rh2": "4 B at 2.19 Å, 4 Rh (2 at 2.80 and 2 at 2.98 Å), 2 Ir at 2.83 Å and 4 Ba at 3.39 Å", "Ir": "4 B at 2.15 Å, 2 Ir at 2.80 Å, 2 Rh at 2.83 Å and 4 Ba at 3.22 Å", "B": "2 Ir at 2.15 Å, 3 Rh (2 at 2.19 and 1 at 2.29 Å) and 3 Ba (1 at 3.13 and 2 at 3.31 Å)"}, "lowest_mixture_of_other_formulas": [{"formula": "BaRhIrB2", "space_group": "I-4m2", "share_of_atoms": 0.53, "formation_energy_eV_per_atom": -0.604, "structure_is_from": "Alexandria"}, {"formula": "Ba2Rh9B6", "space_group": "R-3m", "share_of_atoms": 0.258, "formation_energy_eV_per_atom": -0.512, "structure_is_from": "our own calculations"}, {"formula": "Ba2Rh2Ir3B4", "space_group": "Fmmm", "share_of_atoms": 0.167, "formation_energy_eV_per_atom": -0.565, "structure_is_by_analogy": true}, {"formula": "BaIr2", "space_group": "P4_332", "share_of_atoms": 0.045, "formation_energy_eV_per_atom": -0.362, "structure_is_by_analogy": true}], "energy_above_that_mixture_meV_per_atom": 7}, "notes_on_the_results": {"notes": ["The formation energy is relative to bcc Ba, fcc Rh, fcc Ir and α-rhombohedral B.", "No lower state came from starting with parallel spins."]}, "run_times": {"relaxation_and_ground_state": ["The learned potential PET-MAD, first guess at the structure, which DFT may not use (11 atoms): 11 s on 4 vCPUs (Intel Xeon).", "r²SCAN single point, 4 runs (11 atoms): from 11 s (240 k-points, light settings) to 24 s (240 k-points, spin-polarised, light settings) on 4 vCPUs (AMD EPYC), summing to 71 s.", "r²SCAN single point (11 atoms, 640 k-points): 11 s on 16 vCPUs (AMD EPYC).", "r²SCAN relaxation (11 atoms, 256 k-points, 6 steps): 12 s on 16 vCPUs (AMD EPYC).", "r²SCAN single point with band energies (11 atoms, 256 k-points, bands at 258 k-points): 13 s on 16 vCPUs (AMD EPYC).", "r²SCAN single point with density of states (11 atoms, 162 k-points, 1,296-point k-mesh for the density of states): 19 s on 16 vCPUs (AMD EPYC).", "r²SCAN+SOC single point with density of states (11 atoms, 162 k-points, 1,296-point k-mesh for the density of states): 33 s on 16 vCPUs (AMD EPYC).", "Together these used 29 vCPU-minutes."]}}